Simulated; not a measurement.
{"formula": "Pd2Zn3", "space_group": "R-3m", "property": "relaxed structure and formation energy", "method": {"name": "r²SCAN", "program": "dft", "known_error": "On alloys and other crystals with few anions or none in our tests, it missed measured formation enthalpies by 0.05 eV per atom and volumes by 1.5% on average. Its competing phases and elements may have used any of our builds. Put on one zero, their energies agreed within 0.13 meV per atom in nine of ten, but about one magnetic run in fifty ended in another state."}, "notes": ["A learned potential took the relaxation's first steps, and DFT finished it. No distortion of lower symmetry was looked for, except any that an order of spins or orbitals brings, so the crystal may be unstable against one.", "The hull is built from a list of measured and predicted phases of these elements, in the same method. Most of those were relaxed by a learned potential and then loosely by DFT, which in a few left the potential's cell as it was.", "In our tests the cohesive energies of 22 transition metals missed by 0.4 eV per atom on average, and a compound carries its elements' errors in proportion.", "The states at the Fermi level are averaged over about 0.1 eV.", "A label such as Zn1 counts that element's sites, in the structure's order.", "The formation energy is relative to fcc Pd (ferromagnetic in r²SCAN, unlike the real metal; the moments lower that metal by about 10 meV per Pd atom) and hcp Zn.", "Our list of phases has no other structure of this formula, so none was compared."], "values": {"formation_energy_eV_per_atom": -0.467, "energy_above_hull_meV_per_atom": 41, "cohesive_energy_eV_per_atom": 2.99, "band_gap_eV": 0.0, "states_at_fermi_level_per_eV_per_atom": 0.18, "unenhanced_sommerfeld_coefficient_mJ_per_K2_per_mol_of_atoms": 0.43, "density_g_per_cm3": 9.67, "volume_Å3_per_atom": 14.04, "magnetic_order": "none", "dimensions_of_bonding": 3, "is_polar": false, "nearest_neighbours_Å": {"Pd–Zn": 2.58}, "neighbours": {"Pd": "10 Zn (7 at 2.58 to 2.71 and 3 at 3.07 Å) and 4 Pd (1 at 2.82 and 3 at 3.01 Å)", "Zn1": "6 Pd at 2.58 Å and 8 Zn (2 at 2.78 and 6 at 3.03 Å)", "Zn2": "7 Pd (3 at 2.60, 1 at 2.71 and 3 at 3.07 Å) and 7 Zn (3 at 2.60, 1 at 2.78 and 3 at 3.03 Å)"}, "lowest_mixture_of_other_formulas": [{"formula": "PdZn", "space_group": "P4/mmm", "share_of_atoms": 0.6, "formation_energy_eV_per_atom": -0.596, "structure_is_from": "the Materials Project"}, {"formula": "PdZn3", "space_group": "I4/mmm", "share_of_atoms": 0.4, "formation_energy_eV_per_atom": -0.376, "structure_is_from": "the Materials Project"}], "energy_above_that_mixture_meV_per_atom": 41}, "structure": {"cell": {"a": 4.199, "c": 13.798}, "sites": [["Pd", "6c", 0, 0, 0.3977], ["Zn", "3a", 0, 0, 0], ["Zn", "6c", 0, 0, 0.2012]], "relaxed_in": "r²SCAN", "before_relaxation": {"source": "a calculated one from the Alexandria database", "space_group": "C2/m", "cell": {"a": 7.908, "b": 4.012, "c": 5.69, "beta": 125.83}, "sites": [["Pd", "4i", 0.4111, 0, 0.197], ["Zn", "2a", 0, 0, 0], ["Zn", "4i", 0.1948, 0, 0.6051]]}}, "notes_on_the_results": {"notes": ["The crystal's relaxation began in space group C2/m with 5 atoms in the primitive cell, and ended within 0.03 Å of the higher symmetry of space group R-3m.", "The relaxed crystal is itself among the listed phases, one from Alexandria.", "No lower state came from starting with parallel spins."]}, "run_times": {"relaxation_and_ground_state": ["The learned potential PET-MAD, first guess at the structure, which DFT may not use (5 atoms): 14 s on 4 vCPUs (AMD EPYC).", "r²SCAN single point, 4 runs (5 atoms): from 5 s (144 k-points, spin-polarised) to 21 s (525 k-points, spin-polarised, light settings) on 4 vCPUs (Intel Xeon), summing to 58 s.", "r²SCAN relaxation, 3 runs (5 atoms): from 7 s (525 k-points, 7 steps) to 15 s (576 k-points, 13 steps) on 16 vCPUs, summing to 36 s.", "r²SCAN single point with band energies (5 atoms, 640 k-points, bands at 826 k-points): 8 s on 16 vCPUs (AMD EPYC).", "Together these used 17 vCPU-minutes."]}}